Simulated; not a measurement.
{"material": "amorphous In₉₂Zn₈ oxide", "nominal_atomic_percent": {"In": 37.4, "O": 59.35, "Zn": 3.25}, "how_its_cells_were_made": "The learned potential PET-MAD-S 1.6 cooled 6 melts of about 102 atoms (starting temperature 3200 to 3500 K) at 75 to 680 K/ps, with its pressure corrected to DFT's, to 45% of their starting temperature, and then to 300 K in a few ps. VASP, in r²SCAN+rVV10 without spin, then relaxed each glass's atoms and volume at 0 K. Springs kept the hot anions from pairing. So fast a quench leaves more disorder than a real glass has, and the composition may really crystallise or unmix.", "cell": "Number 1 of 6. One cell's values scatter about the glass's.", "atoms_in_the_cell": {"In": 38, "O": 60, "Zn": 3}, "structure": {"method": "A learned potential's quench, last relaxed in r²SCAN+rVV10 by our DFT code.", "cubic_cell_side_angstrom": 11.143, "positions_angstrom": {"In": [[8.02, 4.26, 7.5], [6.26, 4.73, 4.44], [5.33, 7.26, 6.88], [11.11, 3.3, 9.19], [5.85, 9.18, 0.75], [6.9, 9.81, 5.69], [6.28, 1.11, 10.85], [2.64, 9.0, 9.7], [1.34, 2.75, 1.65], [6.27, 1.39, 3.31], [5.92, 1.94, 7.2], [9.26, 1.09, 1.64], [9.14, 1.36, 5.41], [3.34, 2.67, 4.54], [8.83, 0.47, 9.07], [1.6, 5.58, 3.24], [9.29, 6.9, 5.5], [3.65, 0.05, 2.03], [11.13, 7.52, 8.53], [7.91, 3.69, 10.78], [7.97, 7.55, 8.86], [2.43, 5.44, 10.95], [0.51, 11.12, 10.63], [5.39, 10.09, 8.61], [9.28, 4.05, 3.23], [1.0, 11.1, 7.49], [9.37, 9.42, 3.23], [1.75, 8.62, 2.04], [3.31, 1.81, 9.87], [0.25, 4.56, 5.85], [4.8, 7.7, 3.5], [9.22, 8.79, 0.12], [7.62, 6.68, 2.02], [5.18, 4.85, 9.26], [4.81, 4.3, 1.5], [0.82, 0.1, 4.14], [1.34, 8.13, 5.3], [10.56, 5.85, 0.72]], "O": [[5.13, 3.23, 3.41], [4.53, 5.73, 11.01], [5.25, 6.33, 5.1], [10.0, 3.18, 4.95], [3.96, 9.0, 1.95], [7.99, 2.47, 2.61], [2.62, 7.42, 3.76], [6.57, 3.37, 8.78], [0.64, 4.3, 10.86], [9.95, 0.38, 3.51], [6.77, 6.01, 8.15], [1.1, 9.21, 8.22], [9.43, 7.95, 7.43], [3.96, 8.42, 8.04], [1.67, 1.97, 3.58], [2.21, 4.45, 4.93], [8.65, 10.26, 1.46], [5.06, 8.94, 5.18], [3.05, 1.68, 0.77], [3.23, 3.8, 9.46], [7.3, 7.86, 10.89], [2.1, 10.21, 5.68], [0.23, 9.06, 3.81], [11.08, 1.54, 0.72], [6.62, 8.43, 2.52], [2.21, 0.2, 9.25], [3.97, 2.51, 6.52], [2.76, 4.38, 1.79], [11.13, 4.35, 2.34], [1.13, 6.76, 6.83], [8.1, 1.32, 7.33], [8.62, 4.98, 1.13], [8.36, 1.65, 10.87], [9.21, 4.07, 9.26], [10.93, 0.47, 5.99], [4.12, 5.53, 7.57], [9.97, 10.07, 9.86], [5.99, 3.16, 0.27], [5.75, 5.81, 2.54], [1.71, 10.68, 2.33], [9.6, 5.29, 6.76], [5.44, 11.09, 6.73], [1.22, 9.27, 0.08], [8.15, 5.67, 3.97], [9.88, 7.02, 10.14], [4.45, 9.76, 10.46], [6.94, 3.39, 5.88], [10.87, 1.24, 8.93], [9.56, 7.59, 1.84], [6.74, 8.74, 7.56], [1.07, 3.64, 7.51], [1.88, 6.92, 9.59], [7.44, 0.36, 4.65], [5.08, 1.13, 9.13], [11.08, 6.28, 4.52], [5.75, 0.23, 1.52], [7.1, 10.56, 9.83], [8.39, 8.63, 4.84], [1.3, 6.66, 1.35], [4.31, 0.69, 3.96]], "Zn": [[2.96, 3.93, 7.36], [3.98, 10.55, 5.47], [2.73, 6.78, 7.84]]}}, "density": {"method": "The volume that VASP's r²SCAN+rVV10 gave after the learned potential's quench.", "known_error": "It was 4% from the measured density (root mean square) in 45 oxide glasses and dense films.", "g_per_cm3": 6.62}, "thermal_conductivity": {"method": "Calculated by the harmonic theory of Allen and Feldman, in r²SCAN+rVV10 without spin, by our plane-wave PAW DFT code. That relaxed the cell's atoms again at its volume, to 0.003 eV/Å, and found its force constants by perturbation theory, at 500 eV and Γ. They were interpolated to 4×4×4 wavevectors, with the long-ranged forces of the Born charges. A mode's diffusivity sums its couplings to the others by the heat flux, and we gave that sum's delta function a Gaussian's standard deviation of 0.96 meV, which is four spacings of the lower half of the modes. The modes have Bose–Einstein statistics, and the structure is frozen at every temperature. Anharmonicity, the long free paths of sound waves, any electrons' heat and a film's interfaces are left out.", "known_error": "It usually reads low, and it failed its check on films. For about 55 bulk oxide glasses at room temperature, it gave a median 0.8 of the measured value, and 0.65 to 1.1 for eight in ten. About a quarter of those were measured as diffusivities, which we multiplied by our own heat capacities. For 19 oxide and nitride films the median was 0.8 too, but that range was 0.5 to 1.6, and it predicted the changes between one laboratory's films no better than assuming none. In–Zn and In–Ga–Zn oxides read 0.45 to 0.75, and no oxide of Hf or Zr could be checked. Other temperatures are nearly unchecked, and the cold values can be much lower still, as Si₃N₄'s was at 100 K.", "cautions": ["Some of these results are doubtful; see the notes after them."], "at_300_k_w_per_m_k": 0.753, "along_x_y_and_z_at_300_k_w_per_m_k": [0.794, 0.742, 0.724], "by_temperature_w_per_m_k": {"100 K": 0.442, "150 K": 0.568, "200 K": 0.654, "250 K": 0.713, "300 K": 0.753, "400 K": 0.801, "500 K": 0.827, "600 K": 0.842}, "notes_on_the_results": {"cautions": ["In this cell, the Bragg reflections are near or over our limit for a glass, so there may be some crystalline order."]}}, "dielectric_response": {"method": "Perturbation theory in r²SCAN+rVV10 by our DFT code, on a shifted 2×2×2 mesh, with the ions' part from the harmonic modes at Γ. One soft mode can dominate that part in a cell.", "known_error": "These weren't themselves checked against measurements. In 356 oxide cells both constants were a median 2% above those of a method in VASP, whose static constant erred by about 25% against measured oxides. That one was 1.6 to 1.8 times too high for five of nine films with much La or Zr, and only 0.4 to 0.6 of the four highest measured constants, those of Nb₂O₅, SrTa₂O₆, LaLuO₃ and a bismuth borate.", "electronic_dielectric_constant": 4.54, "static_dielectric_constant": 16.0, "mean_born_charges_e": {"In": 3.2, "O": -2.13, "Zn": 2.11}}, "notes_on_the_results": {"remarks": ["4 of the 6 melts showed Bragg peaks at first, and ended amorphous only when cooled again, faster."]}, "run_times": ["r²SCAN+rVV10 relaxation, perturbation theory with a field and Allen–Feldman sums in our DFT code (101 atoms): 702 s on 16 vCPUs (AMD EPYC)."]}